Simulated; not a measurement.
{"formula": "Zr4Al11Ge", "space_group": "Pmmm", "property": "phonon-limited electrical resistivity", "method": {"name": "Harmonic phonons and their coupling to the electrons by linear response in r²SCAN, without spin–orbit coupling, and then the Boltzmann equation, whose result our own script scales to the converged plasma energy", "program": "dft", "known_error": "In our tests it gave 0.35 to 1.6 times the measured resistivities of 37 compounds, and typically 0.85 times."}, "notes": ["The mesh of phonons stands for a supercell 12 Å wide. The electrons' smearing of 0.4 eV, with which the phonons were calculated, can hide a weak charge-density wave. For the sums over the Fermi surface, the phonons and their coupling were interpolated onto a much denser mesh.", "The resistivity that is given without an axis is the inverse of the conductivity's mean over directions, the mean free path is a mean too, and the plasma energy a root mean square.", "In our tests on 20 superconductors, λ in r²SCAN was typically 1.5 times the value inferred from experiment."], "caution": "Some of these results are doubtful; see the notes after them.", "structure": {"cell": {"a": 3.976, "b": 4.016, "c": 17.219}, "sites": [["Zr", "2q", 0, 0, 0.1198], ["Zr", "2t", 0.5, 0.5, 0.3831], ["Al", "1b", 0.5, 0, 0], ["Al", "1d", 0.5, 0, 0.5], ["Al", "1e", 0, 0.5, 0], ["Al", "2q", 0, 0, 0.3664], ["Al", "2r", 0, 0.5, 0.2488], ["Al", "2s", 0.5, 0, 0.2488], ["Al", "2t", 0.5, 0.5, 0.1238], ["Ge", "1g", 0, 0.5, 0.5]], "relaxed_in": "r²SCAN", "starting_structure": "a calculated one, made by putting other elements into a structure from the Materials Project or the Crystallography Open Database and relaxing it with the learned potential PET-OMat"}, "values": {"resistivity_300K_microohm_cm": 18, "resistivity_by_axis_300K_microohm_cm": {"a": 14, "b": 15, "c": 34}, "resistivity_rise_300K_percent_per_K": 0.39, "resistivity_77K_microohm_cm": 2.0, "resistivity_of_8nm_wire_along_best_of_three_axes_300K_microohm_cm": 31, "current_weighted_mean_free_path_300K_nm": 11, "drude_lifetime_300K_fs": 15, "electronic_thermal_conductivity_by_wiedemann_franz_300K_W_per_m_K": 40, "plasma_energy_eV": 4.3, "plasma_energy_by_axis_eV": {"a": 4.8, "b": 4.7, "c": 3.2}, "root_mean_square_fermi_speed_1e6_m_per_s": 0.64, "states_of_both_spins_at_fermi_level_per_eV_per_atom": 0.3, "electron_phonon_coupling_lambda": 0.29, "transport_electron_phonon_coupling": 0.32, "phonon_energy_below_which_half_of_the_transport_coupling_lies_meV": 22, "phonon_energy_below_which_half_of_the_resistivity_at_77K_lies_meV": 19}, "ground_state": {"method": "r²SCAN", "program": "dft", "energy_above_hull_meV_per_atom": 22, "magnetic_order": "none"}, "notes_on_the_results": {"notes": ["In μΩ cm, the resistivity is 1207 times the transport coupling, λ_tr, over the square of the plasma energy in eV, times 0.92 for how fully 300 K excites the phonons, and times 0.93 for the rest: the current favours the states that scatter least, and the bands change within kT of the Fermi level. The rise with temperature and the value at 77 K are by Ziman's formula, which at 77 K lay 10 to 80% above the full Boltzmann equation in our tests.", "The wire is a square one along a, the best of three directions at right angles, whose walls scatter every electron diffusely. Wires in other directions may differ: in our two tests on cubic metals, they gave up to 7% more in NiAl, and about twice as much in ReO₃.", "The mean free path isn't scaled to the converged plasma energy, and its convergence with the mesh for the Fermi surface wasn't checked. With an eighth of the points on the mesh for the Fermi surface, the resistivity comes out within 1%, and the wire's differs by under 1%. The full mesh's density of states is within 3% of the converged one. The phonons' own mesh wasn't refined. The phonons were calculated directly at none of the wavevectors that would double the primitive cell, so an instability there could be missed."]}, "run_times": {"this_property": ["r²SCAN single point (16 atoms, 32 k-points): 4 s on 4 vCPUs (AMD EPYC).", "r²SCAN single point (16 atoms, 324 k-points): 9 s on 16 vCPUs (Intel Xeon).", "r²SCAN relaxation (16 atoms, 160 k-points, 2 steps): 15 s on 16 vCPUs (Intel Xeon).", "r²SCAN DFPT electron–phonon coupling with its ground state, Boltzmann resistivity and Eliashberg equations (16 atoms, 243 k-points, 9-point q-mesh, 4,608-point fine k- and q-mesh): 36 min on 60 vCPUs (Intel Xeon).", "Together these used 36 vCPU-hours."]}}